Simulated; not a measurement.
{"fragment": "WOF", "formula": "WOF", "covered_by": "O*, 12 in the cell, or 9.6 a nm²", "face": "tetragonal WSi₂(112)", "about": "Part of a network of reactions for the thermal atomic layer deposition of WSi2 on itself. The slab was cut from the crystal at rev-vdW-DF2's lattice (a = 3.226, c = 7.858 Å), and is 8.4 Å thick, with its lowest 57% of atoms held and Si outermost. In rev-vdW-DF2 it had the lowest surface energy of 19 endings of 9 low-index faces that aren't polar, each in its smallest cell, at chemical potentials midway between those of the film's equilibria with its two neighbouring solids. In rev-vdW-DF2's tests of this slab with Cl, CO and an adatom, a finer k-mesh than the energies' moved an energy of adsorption by up to 0.005 eV (0.3%), a wider cell (where the site was the same) by 0.04 eV (2.4%), and more held layers by 0.09 eV (5.5%), where the percentages are of those energies' mean size. Its outer atoms shift off their symmetric places, in patterns that lie within 0.02 eV a cell of one another. The film is taken to be this form of the crystal, though it may grow in another, or be amorphous.", "method": "Plane-wave PAW DFT in our DFT code. rev-vdW-DF2 made the structures and vibrations, from starts that learned potentials proposed, and r²SCAN+rVV10, optB88-vdW and RPBE are single points on those structures. optB88-vdW is close kin to rev-vdW-DF2, so their agreement shows little. RPBE has no dispersion, so it binds large fragments too weakly, to the slab and to each other. A star marks what is adsorbed. Energies are electronic, with no zero-point energy unless they say so. PET-MAD ran with D3 dispersion. The slab is W24Si60, with its lowest 48 atoms held, in a cell of 1.24 nm² by 25 Å, with a dipole correction. Its k-mesh is 2×2 shifted for structures and 3×3 for energies, which are extrapolated from a Gaussian smearing of 0.2 eV. Each energy had a search for lower electronic states. rev-vdW-DF2's also tested for a magnet, and the other methods have spin only where it found one. In a bond or a structure the slab's atoms are marked (s) and the layer's (l), and z is from the slab's highest atom under the layer alone. Atoms count as bonded within 1.22 times the sum of their covalent radii plus 0.1 Å, and hollows of different stacking aren't told apart. Wavenumbers are with the slab held still, so by the reduced mass the stretch of a bond to one of its atoms is too low, by up to about half where that atom is much the lighter. The layer is held still too, so the stretch of a heavy atom's bond to one of its light atoms can be several times too low. The layer's copies are spectators, and whatever the equation names is added to them. Every structure has that same count, which stay whole on the slab but are arranged anew, and its energy is taken against the layer alone, as its own search arranged it, which needn't be the lowest way. What is added can squeeze the spectators into the rest of a small cell, which can cost more than on a wide face at this coverage. Only a metal atom that is added, bare or in a complex, may bond to spectators, and not if one of its ligands is their like. Any other bond to one counts as another species, and so as another step. Whether such a layer would form, or last at a process's temperature, isn't tested here.", "the_layer_alone_in_rev-vdW-DF2": {"copies_by_their_bonds": {"O to 2 Si": 8, "O to 2 Si and 1 W": 3, "O to 1 Si and 1 W": 1}, "copies_under_a_slab_atom": 1, "it_rebuilds_the_face": "It moves atoms of the slab by up to about 1.8 Å."}, "known_errors": ["Against 9 binding energies of H, O and small molecules on Ru, Rh and Ir, derived from measurements, the mean absolute error was 0.33 eV (29% of the mean size) in rev-vdW-DF2, 0.49 (43%) in r²SCAN+rVV10, 0.33 (29%) in optB88-vdW and 0.29 (25%) in RPBE. In rev-vdW-DF2, all of them were too strong. RPBE's error is mostly that of NH₃ and two alkanes, which it binds too weakly or not at all. In rev-vdW-DF2, 7 differences between them of over 0.2 eV (0.61 on average) were 25% off, and 100% had the right sign. So rev-vdW-DF2 missed our pass mark (0.2 eV and 25%, with differences under 50% off and 85% right in sign). Trends between faces are barely tested. No measured case had a halogen, a precursor or a large ligand, or was on Mo or a compound.", "In all 26 whole reactions that were checked against tabulated enthalpies (of metal halides, carbonyls and RuO₄), all four methods put the way from the gaseous precursor to the film too far uphill, by a mean 1.6 to 1.9 eV a molecule (47% to 57% of the mean size). Their spread doesn't show this error, and how it's shared among the steps is unknown.", "That check is of clean faces. Among spectators only two values were checked, water's binding among O on Ru and CO's barrier to burning among O on Rh (with 0.44 of a layer, against the measured 0.5), and the mean absolute error was 0.18 eV (20% of the mean size) in rev-vdW-DF2, 0.33 (37%) in r²SCAN+rVV10, 0.18 (21%) in optB88-vdW and 0.27 (30%) in RPBE. These are too few for a pass.", "A lower arrangement may exist. A fragment that is no step's reactant has seldom had such a start.", "Of 161 random states and tops on covered faces, a search twice as long from another seed found one lower by over 0.1 eV for 29 (18%), by 1.12 eV at most, and only a higher one for 25. It found one for 1 of the 2 that had none.", "In 14 random cases with no spin in the narrower cells, VASP's r²SCAN+rVV10 gave the saddles' heights over their two ends within 0.008 eV of this program's on average (1.0% of their mean size), and 0.04 eV at worst."], "search": "The learned potential PET-MAD relaxed 124 starts, and then 64 changes to the lowest. Some were set aside, as it bonded to a spectator (44 starts); it broke up (11 starts); one of the slab's atoms left its site (3 starts). Another learned potential relaxed the lowest again. DFT relaxed 4 of the proposed structures.", "reaction": "WOF(g) → WOF*", "its_energy_eV": {"covered": {"rev-vdW-DF2": -5.8, "r²SCAN+rVV10": -6.05, "optB88-vdW": -5.66, "RPBE": -4.62, "range": "1.43 eV, 26% of their mean size (0.39 eV without RPBE)", "signs": "agree"}, "clean": {"rev-vdW-DF2": -5.93, "r²SCAN+rVV10": -6.12, "optB88-vdW": -5.79, "RPBE": -4.93}}, "rise_from_the_clean_face_eV": {"rev-vdW-DF2": 0.13, "r²SCAN+rVV10": 0.07, "optB88-vdW": 0.13, "RPBE": 0.31, "range": "0.24 eV, 150% of their mean size (0.06 eV without RPBE)", "signs": "agree"}, "in_rev-vdW-DF2": {"bonded": "W to 5 Si and 1 W; O to 1 Si", "bonded_on_the_clean_face": "W to 5 Si and 2 W; O to 1 Si", "bonds_to_the_slab_Å": {"W1–W(s)": [2.47], "W1–Si(s)": [2.53, 2.71, 3.08, 3.08, 3.11], "O3–Si(s)": [1.73]}, "own_bonds_Å": {"W1–F2": 1.9, "W1–O3": 1.86}, "bader_charge_e": -0.52, "bader_charges_e": {"W1": 1.36, "F2": -0.64, "O3": -1.24}, "work_function_eV": {"the_layer_alone": 5.57, "with_it": 5.83}, "to_the_nearest_spectators_Å": ["O3–O(l) 2.64", "O3–O(l) 2.83", "F2–O(l) 3.14"], "structure_Å": "W1 0.00 0.00 -0.19; F2 0.73 -1.34 0.94; O3 0.15 1.38 1.05; Si(s) -0.33 -0.57 -3.23; Si(s) -1.04 1.94 -2.34; W(s) 1.36 0.95 -2.02; Si(s) 1.24 2.38 0.15; Si(s) -2.29 0.06 -1.27; Si(s) 0.42 -2.77 -1.48; O(l) 0.63 3.89 0.37; O(l) 2.73 2.52 0.89; O(l) 1.68 -4.32 1.19"}, "notes_on_the_results": {"doubts": ["WOF*, with the layer, moves an atom of the slab by about 2.27 Å, so it doesn't simply lie on the face as that was cut."]}, "run_times": ["a search for a fragment's layers with the learned potential PET-MAD (113 atoms): 4,256 s on 16 vCPUs (AMD EPYC).", "anneals by molecular dynamics, and relaxations with a learned potential, and not DFT (96 atoms): 103 s on one shared H100.", "relaxations with a learned potential, and not DFT, 2 runs (96 to 99 atoms): 2 s each on one shared H100.", "rev-vdW-DF2 relaxation of a slab in our DFT code, 9 runs (96 to 99 atoms): 70 to 165 s each on 16 vCPUs (AMD EPYC, Intel Xeon).", "rev-vdW-DF2 single point on a slab in our DFT code, with a search for lower electronic states, 3 runs (96 to 99 atoms): 26 to 503 s each on 16 vCPUs (AMD EPYC, Intel Xeon).", "a search for a fragment's poses with the learned potential PET-MAD (87 atoms): 428 s on 16 vCPUs (AMD EPYC).", "a search for a fragment's poses among spectators with the learned potential PET-MAD (99 atoms): 1,188 s on 16 vCPUs (Intel Xeon).", "r²SCAN+rVV10 single point on a slab in our DFT code, with a search for lower electronic states, 2 runs (96 to 99 atoms): 188 to 261 s each on 16 vCPUs (AMD EPYC, Intel Xeon).", "optB88-vdW single point on a slab in our DFT code, with a search for lower electronic states, 2 runs (96 to 99 atoms): 43 to 45 s each on 16 vCPUs (AMD EPYC).", "RPBE single point on a slab in our DFT code, with a search for lower electronic states, 2 runs (96 to 99 atoms): 47 to 51 s each on 16 vCPUs (AMD EPYC).", "rev-vdW-DF2 force constants of an adsorbate by finite differences in our DFT code (99 atoms): 290 s on 16 vCPUs (Intel Xeon)."]}